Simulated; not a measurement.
{"property": "migration barrier, by several methods", "host": "ZnS", "host_structure": "zinc-blende", "defect": "interstitial Br", "charge": -1, "unpaired_electrons": 0, "definition": "The highest point of the lowest path that was found on which the guest can travel without end in at least one direction, counted from the defect's lowest form (a form is a relaxed local minimum), at a fixed charge and spin. As for diffusion in equilibrium, the path needn't pass through that form, though a guest that starts there has to get out of it first. The guest may take a host atom's site while that atom stays beside it (within 3.3 Å for the lowest form, unless the path has a lower one, and about 4.7 Å on the way, or 0.3 Å more in the larger cell). It leaves out the energy to form the defect, and any trapping at others. That path is r²SCAN's, for travel in all three dimensions. A rough first look in r²SCAN tried the charges +1 and −1. This one was taken as the lowest of those over part of the gap. It needn't be the stable one at a given Fermi level.", "in_every_method": "The structures are r²SCAN's, in fixed supercells on the host's r²SCAN lattice, and the other methods' values are at those. A method shares the doubts of those that it builds on. There is no zero-point, thermal or spin–orbit term, and the two functionals have no added dispersion term. The values are for supercells with no spin polarisation, and a state with opposite moments on two parts of the defect can be lower. A charged cell has a uniform background, and no correction, which would nearly cancel in a barrier.", "check_against_measurements": "Only the two functionals were set against measurements of anything like this defect. The search can miss a lower form or path, which no later method would mend, and a measured barrier can include trapping or be along a harder direction.", "methods": [{"method": "r²SCAN", "program": "dft", "how": "Plane-wave PAW DFT, on the host's r²SCAN lattice, with the supercell fixed and all atoms free. Forms were relaxed from many starts and joined by climbing-image elastic bands, in r²SCAN at 420 eV, in 64 sites with 2×2×2 k-points. The search then went on from its low forms and hops in 216 sites with one mean-value k-point. In all it took 94 relaxations and 80 bands in r²SCAN. r²SCAN's barrier is from single points on the deciding structures, at 520 eV with 2×2×2 k-points. Those runs were made earlier, and aren't among the times below.", "known_error": "It missed 10 loosely measured barriers of interstitials, most in nitrides, by 0.43 eV on average (at worst 1.15 too low).", "barrier_eV": 0.39}, {"method": "HSE06", "program": "dft", "how": "r²SCAN's value, plus the change from r²SCAN to HSE06 in self-consistent single points, in 64 sites at 520 eV with 2×2×2 k-points.", "known_error": "With its own structures it did about as well as r²SCAN on those.", "barrier_eV": 0.37}, {"method": "RPA+ on r²SCAN's orbitals", "program": "dft", "how": "r²SCAN's value, plus the change from r²SCAN to exact exchange with random-phase correlation and a local short-range correction, evaluated once on r²SCAN's orbitals. That is for the whole cell of 64 sites at 500 eV, without the cores' correlation, at the one k-point (½, ½, 0).", "known_error": "It wasn't checked on this sort of defect, and was no nearer than r²SCAN to other guests' measured barriers. Another k-point moved its change by up to 0.24 eV in a test with a small gap, and by 0.03 or less in four others.", "barrier_eV": 0.39, "each_run_with_its_scf": ["16.7 minutes on 32 vCPUs, with 19 GiB", "13.2 minutes on 32 vCPUs, with 20 GiB"]}, {"method": "RPA+ on HSE06's orbitals", "program": "dft", "how": "HSE06's value, plus the change from HSE06 to exact exchange with random-phase correlation and a local short-range correction, evaluated once on HSE06's orbitals. That is for the whole cell of 64 sites at 500 eV, without the cores' correlation, at the one k-point (½, ½, 0).", "known_error": "It wasn't checked on this sort of defect, and was no nearer than r²SCAN to other guests' measured barriers. Other k-points moved its change by up to 0.05 eV in five hops in Si and Ge.", "barrier_eV": 0.38, "each_run_with_its_scf": ["21.9 minutes on 32 vCPUs, with 26 GiB", "55.8 minutes on 32 vCPUs, with 26 GiB"]}, {"method": "CCSD(T) embedded in RPA+", "program": "dft", "how": "The value in RPA+ on HSE06's orbitals, plus the change when coupled cluster with singles, doubles and perturbative triples replaces it for 86 electrons on and around 1 Br, 1 S and 7 Zn, in the same cell and at the same k-point. It keeps about 8 to 11 virtual natural orbitals for each occupied one, with an MP2 correction for more. The rest of the crystal stays in RPA+.", "known_error": "It wasn't checked on this sort of defect, and was no nearer than r²SCAN to other guests' measured barriers. A larger region or more virtual orbitals moved it by up to 0.03 eV in five simple closed-shell hops.", "barrier_eV": 0.37, "each_run_with_its_scf_and_rpa": ["49.3 minutes on 60 vCPUs, with 52 GiB", "103.8 minutes on 60 vCPUs, with 50 GiB"]}], "warnings_in_those_runs": {"correlation_precision": "With these settings, the correlated method runs partly below double precision."}, "structures": {"about": "r²SCAN's places in the smaller cell, in Å, of the atoms near the change, at the minimum and then at the saddle, where like atoms are paired by nearness. The saddle needn't lie beside the minimum, so the arrows needn't show a single hop, and an atom's periodic image may be nearer to the guest than the place that is shown. A star marks CCSD(T)'s region.", "unit_cell_ang": [[5.389, 0.0, 0.0], [0.0, 5.389, 0.0], [0.0, 0.0, 5.389]], "supercell_ang": [[0.0, -10.778, 0.0], [-10.778, 0.0, 0.0], [0.0, 0.0, -10.778]], "atoms": ["Br* 0.00 0.00 0.00 → 0.51 -0.30 -1.34", "S* -0.02 0.01 2.95 → -0.36 -0.14 1.39", "Zn* -1.56 1.55 2.41 → -1.50 1.46 2.36", "Zn* 1.52 -1.52 2.41 → 1.30 -1.34 2.23", "Zn* -1.60 -1.57 -0.83 → -1.50 -1.30 -0.33", "Zn* -1.22 -1.19 4.62 → -1.40 -1.34 4.79", "Zn* 1.18 1.22 4.61 → 1.35 1.35 4.86", "Zn* 1.57 1.60 -0.84 → 1.83 1.65 -0.96", "Zn* 1.33 -1.33 -3.23 → 1.09 -1.57 -3.32", "S 2.78 0.01 -1.97 → 3.26 0.19 -2.05", "S -0.02 -2.78 -1.97 → -0.20 -3.05 -1.96", "Zn -1.36 1.36 -3.22 → -1.30 1.33 -3.17", "S -3.02 0.08 3.60 → -2.84 0.02 3.60", "S 0.05 -2.99 3.60 → -0.01 -2.76 3.57", "S 2.98 -0.05 3.60 → 2.70 0.01 3.52", "S -0.08 3.02 3.60 → 0.00 2.74 3.55", "S -0.02 2.81 -1.97 → 0.04 2.86 -1.95"]}, "run_times": ["r²SCAN single point, in the DFT code, 2 runs (65 atoms): 18 to 19 s each on 16 vCPUs (AMD EPYC).", "HSE06 single point, in the DFT code, 2 runs (65 atoms): 115 to 124 s each on 16 vCPUs (AMD EPYC).", "RPA+ single point on r²SCAN's orbitals, in the DFT code, 2 runs (65 atoms): 792 to 1,005 s each on 32 vCPUs (AMD EPYC, Intel Xeon).", "RPA+ single point on HSE06's orbitals, in the DFT code, 2 runs (65 atoms): 1,312 to 3,351 s each on 32 vCPUs (Intel Xeon).", "CCSD(T) within RPA+ single point on HSE06's orbitals, in the DFT code, 2 runs (65 atoms): 2,957 to 6,230 s each on 60 vCPUs (AMD EPYC, Intel Xeon)."]}